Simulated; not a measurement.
{"formula": "ScHf2Cu4Si4", "space_group": "Immm", "property": "orbital make-up of the electronic states", "method": {"name": "r²SCAN, with Löwdin's projections of the states", "program": "our DFT code", "known_error": "In our tests on 61 crystals, our DFT code and VASP agreed within 0.05 eV on a centre and 1 point on a share nine times in ten, but another choice of orbitals often changes a share by 10 to 60% of itself, and typically moves a centre by 0.1 eV, or by 0.3 for an early metal's d and 0.7 for a metal's p."}, "notes": ["Our DFT code projects the states on free atoms' orbitals, made orthogonal by Löwdin's method, and our own script averages over energy, so counts and shares are approximate.", "A shell's centre is the mean energy of the middle 80% of its filled states, over all its element's atoms, and its marks are the means around their 10% and 90% points. Its count includes its share of the bonds, so a formally empty shell has one too.", "Energies are from the Fermi level, and states are counted down to −12 eV, or −17 for Sc 3d, Hf 5d and Si 3p. A shell may have gaps between its marks, so its centre is a mean and needn't be a level. Weight in a distant band can pull a mark far out, and the centre too.", "Densities of states are of both spins, and are converged to about 5%, except beside narrow peaks and in dips. Those at the Fermi level are averaged over about 0.1 eV, so beside a steep edge they take in its tail.", "The rest of the states lies in shells that aren't named, such as most elements' outer s, or in no orbital, as between the atoms. Most metals' empty p shells aren't projected on, so their neighbours' counts and shares take in part of that weight.", "The d shell of Sc is wide enough to take in part of the neighbours' states, so its weight in the filled states and at the Fermi level can be too high.", "These states are calculated without spin–orbit coupling, which would split Hf 5d."], "values": {"filled_shells": {"Sc 3d": {"electrons_per_atom": 2.0, "centre_eV": -2.36, "lower_mark_eV": -6.6, "upper_mark_eV": -0.4}, "Hf 5d": {"electrons_per_atom": 3.3, "centre_eV": -3.35, "lower_mark_eV": -8.1, "upper_mark_eV": -0.7}, "Cu 3d": {"electrons_per_atom": 9.7, "centre_eV": -4.36, "lower_mark_eV": -5.5, "upper_mark_eV": -3.0}, "Si 3p": {"electrons_per_atom": 3.3, "centre_eV": -4.08, "lower_mark_eV": -7.2, "upper_mark_eV": -1.5}}, "states_at_the_fermi_level_per_eV_per_atom": 0.32, "mean_states_per_eV_per_atom_in_ranges_from_the_fermi_level": {"−1.5 to 0 eV": 0.28, "−0.3 to 0 eV": 0.3, "0 to 0.3 eV": 0.4, "0 to 1.5 eV": 0.41}, "shares_at_the_fermi_level_percent": {"Hf 5d": 41, "Sc 3d": 20, "Si 3p": 16, "Cu 3d": 9, "the rest": 13}, "states_at_the_fermi_level_per_eV_per_atom_of_its_element": {"Sc 3d": 0.72, "Hf 5d": 0.72, "Cu 3d": 0.081, "Si 3p": 0.14}}, "structure": {"cell": {"a": 3.907, "b": 6.377, "c": 12.954}, "sites": [["Sc", "2a", 0, 0, 0], ["Hf", "4j", 0.5, 0, 0.3762], ["Cu", "8l", 0, 0.3063, 0.3285], ["Si", "4h", 0, 0.1899, 0.5], ["Si", "4i", 0, 0, 0.2162]], "relaxed_in": "r²SCAN", "starting_structure": "a calculated one from the Open Quantum Materials Database"}, "ground_state": {"method": "r²SCAN", "program": "our DFT code", "energy_above_hull_meV_per_atom": 13, "magnetic_order": "none"}, "notes_on_the_results": {"notes": ["Within 1.5 eV of the Fermi level the density of states, per eV and atom and averaged over about 0.1 eV, is highest (0.47) at +1.20 eV. Within 1.5 eV of the Fermi level it is lowest (0.17) at −0.60 eV."]}, "run_times": {"this_property": ["Our DFT code, r²SCAN single point with density of states (11 atoms, 10×10×10 k-mesh, 18×18×18 k-mesh for the density of states): 63 s on 16 vCPUs (AMD EPYC)."]}}